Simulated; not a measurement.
{"material": "amorphous Ta₀.₈Hf₀.₂O₂.₄ on Si", "family": "amorphous insulators on silicon, germanium and other cubic channels", "design": {"channel": "Si", "host": "Ta", "guest": "Hf", "share": 0.2, "nitrogen": 0}, "what": "one periodic stack of amorphous Ta₀.₈Hf₀.₂O₂.₄ and Si(001), with two interfaces", "formula": "Hf6Ta24O88Si88", "method": "A stack is periodic, with two abrupt interfaces on Si(001), and has no native oxide, interlayer, hydrogen or fixed charge. The insulator has just enough extra anions to take the electrons of the faces' cut bonds. The insulator was melted and quenched between the faces by the learned potential PET-MAD, with every mass set to 25 u, under restraints that keep the channel whole, its back bonds free of anions, the anions apart and the film unpolarised. Then r²SCAN relaxed it for up to about eight steps at one k-point, with the channel's inner planes held, and lined up the two sides by the potentials at their atoms. The insulator's edges are medians over 6 cells of the glass alone, which PET-MAD quenched and r²SCAN relaxed. They are from PBE0 with 1/ε∞ of exact exchange, in one snapshot of PET-MAD's zero-point and 300 K vibrations. The channel's edges are HSE06's at r²SCAN's lattice, with the valence edge raised as spin–orbit coupling raises r²SCAN's. The code is our DFT code, but for the channel's lattice and spin–orbit shift and the glass's ε∞, which are VASP's.", "check_against_measurements": {"summary": "This method failed its check, against internal photoemission from one group on 12 channels and photoemission from seven groups on silicon. Between channels, a change in the insulator's conduction edge over the channel's valence edge was 0.68 eV off (root mean square), where 0.5 was allowed and predicting no change gives 0.70. A change of insulator was 0.69 eV off for electrons, against 0.64, and 0.87 for holes, against 0.92. Without silica, both were about twice as far off as predicting no change. Against internal photoemission, the conduction edges of insulators other than silica lay 0.5 eV too low on silicon, on average, and 0.5 eV too high on germanium. Barriers for holes were 0.7 eV too high on average, and Al₂O₃'s and HfO₂'s on silicon 0.9 to 2.3 eV too high. Nine of the alloy channels weren't compared, SiGe among them. The channel's gap, which the barrier for electrons subtracts, is unchecked, as are the density, the permittivity and the bonds.", "properties": {}}, "caveats": ["The potential feels no long-range field, and it sets where the ions near the interface end up, and so the interface's dipole. Melting eight pairs again in r²SCAN moved their mean barriers by up to 0.7 eV, and the standard errors leave that out.", "A stack has a gap if r²SCAN gives it over 0.3 eV at its one k-point. The others are averaged in, and the mean is unsound if they are the majority.", "By our own rule, a cell is partly crystallised if its cations' strongest Bragg peak is over half a perfect crystal's. Glassy ones have 0.15 to 0.4 of it, and some lie between.", "The hybrid's gaps of these glasses can miss those of real films by about 2 eV either way. Silica's is 9.9 eV against a measured 8.9 (Afanas'ev and Stesmans, 2000)."], "against_photoemission": "This very pair wasn't compared. In the check's Ta₂O₅ on Si, the barrier for holes is 0.53 eV above one group's measured value. This design may miss by another amount.", "this_stack": {"electron_barrier_ev": 1.012, "hole_barrier_ev": 3.629, "r2scan_gap_at_one_k_point_ev": 1.163}, "mean_of_all_stacks": {"electron_barrier_ev": 0.669, "hole_barrier_ev": 3.971, "percent_with_a_gap": 100.0}, "partly_crystallised": false, "strongest_bragg_peak_of_the_cations": 0.4, "mean_atom_of_the_channel_faces": {"bonds_to_insulator_anions": 2.062, "bonds_to_insulator_cations": 0.0, "bonds_along_the_face": 0.0, "share_with_under_four_bonds": 0.0}, "largest_force_left_ev_angstrom": 0.12, "quench_ps": 14.1, "structure_from_learned_potential": {"lattice_angstrom": [[10.88, 0.0, 0.0], [0.0, 10.88, 0.0], [0.0, 0.0, 30.861]], "sites_fractional": [["Si", 0.9716, 0.9884, 0.4394], ["Si", 0.2853, 0.2667, 0.4375], ["Si", 0.9797, 0.4741, 0.4429], ["Si", 0.2754, 0.765, 0.444], ["Si", 0.4801, 0.9789, 0.4451], ["Si", 0.7647, 0.2742, 0.4457], ["Si", 0.4673, 0.4929, 0.4397], ["Si", 0.7874, 0.7642, 0.4428], ["Si", 0.1265, 0.3699, 0.3987], ["Si", 0.3858, 0.1202, 0.3956], ["Si", 0.1268, 0.8777, 0.4014], ["Si", 0.3667, 0.6281, 0.3933], ["Si", 0.6241, 0.3837, 0.4007], ["Si", 0.8624, 0.1285, 0.3971], ["Si", 0.6278, 0.8692, 0.4025], ["Si", 0.8834, 0.6219, 0.3971], ["Si", 0.9987, 0.2475, 0.3538], ["Si", 0.2495, 0.0004, 0.3538], ["Si", 0.0067, 0.7513, 0.354], ["Si", 0.2431, 0.4982, 0.3521], ["Si", 0.5077, 0.2526, 0.3535], ["Si", 0.7431, 0.9974, 0.354], ["Si", 0.5034, 0.7508, 0.3536], ["Si", 0.7495, 0.5025, 0.3538], ["Si", 0.125, 0.125, 0.3085], ["Si", 0.375, 0.375, 0.3085], ["Si", 0.125, 0.625, 0.3085], ["Si", 0.375, 0.875, 0.3085], ["Si", 0.625, 0.125, 0.3085], ["Si", 0.875, 0.375, 0.3085], ["Si", 0.625, 0.625, 0.3085], ["Si", 0.875, 0.875, 0.3085], ["Si", 0.0, 0.0, 0.2644], ["Si", 0.25, 0.25, 0.2644], ["Si", 0.0, 0.5, 0.2644], ["Si", 0.25, 0.75, 0.2644], ["Si", 0.5, 0.0, 0.2644], ["Si", 0.75, 0.25, 0.2644], ["Si", 0.5, 0.5, 0.2644], ["Si", 0.75, 0.75, 0.2644], ["Si", 0.125, 0.375, 0.2203], ["Si", 0.375, 0.125, 0.2203], ["Si", 0.125, 0.875, 0.2203], ["Si", 0.375, 0.625, 0.2203], ["Si", 0.625, 0.375, 0.2203], ["Si", 0.875, 0.125, 0.2203], ["Si", 0.625, 0.875, 0.2203], ["Si", 0.875, 0.625, 0.2203], ["Si", 0.0, 0.25, 0.1763], ["Si", 0.25, 0.0, 0.1763], ["Si", 0.0, 0.75, 0.1763], ["Si", 0.25, 0.5, 0.1763], ["Si", 0.5, 0.25, 0.1763], ["Si", 0.75, 0.0, 0.1763], ["Si", 0.5, 0.75, 0.1763], ["Si", 0.75, 0.5, 0.1763], ["Si", 0.125, 0.125, 0.1322], ["Si", 0.375, 0.375, 0.1322], ["Si", 0.125, 0.625, 0.1322], ["Si", 0.375, 0.875, 0.1322], ["Si", 0.625, 0.125, 0.1322], ["Si", 0.875, 0.375, 0.1322], ["Si", 0.625, 0.625, 0.1322], ["Si", 0.875, 0.875, 0.1322], ["Si", 0.9922, 0.0076, 0.0877], ["Si", 0.244, 0.2516, 0.0885], ["Si", 0.0002, 0.502, 0.0873], ["Si", 0.2464, 0.7493, 0.09], ["Si", 0.5018, 0.0036, 0.0871], ["Si", 0.7479, 0.2491, 0.0875], ["Si", 0.4968, 0.5055, 0.0882], ["Si", 0.7471, 0.7504, 0.0861], ["Si", 0.1142, 0.3669, 0.0427], ["Si", 0.3718, 0.1305, 0.0454], ["Si", 0.1204, 0.874, 0.0485], ["Si", 0.3613, 0.6227, 0.0447], ["Si", 0.6198, 0.3784, 0.0451], ["Si", 0.8518, 0.1118, 0.0413], ["Si", 0.6185, 0.8754, 0.0404], ["Si", 0.8791, 0.6288, 0.0422], ["Si", 0.9614, 0.2566, 0.0008], ["Si", 0.2582, 0.9843, 0.0072], ["Si", 0.985, 0.78, 0.9995], ["Si", 0.2549, 0.4784, 0.0002], ["Si", 0.4683, 0.28, 0.0021], ["Si", 0.7518, 0.9387, 0.983], ["Si", 0.4549, 0.776, 0.0031], ["Si", 0.7664, 0.4826, 0.0033], ["Ta", 0.7642, 0.4224, 0.7314], ["O", 0.2759, 0.7534, 0.8017], ["O", 0.9373, 0.9608, 0.6265], ["O", 0.3482, 0.8198, 0.5697], ["O", 0.944, 0.9962, 0.9061], ["O", 0.5741, 0.8002, 0.5294], ["Ta", 0.3204, 0.9801, 0.5857], ["Ta", 0.6253, 0.177, 0.9102], ["Ta", 0.9834, 0.7929, 0.5979], ["O", 0.5444, 0.5938, 0.5631], ["O", 0.3647, 0.3806, 0.9861], ["O", 0.2803, 0.5486, 0.7314], ["O", 0.7204, 0.1025, 0.5709], ["O", 0.7323, 0.8223, 0.9455], ["O", 0.5674, 0.0628, 0.7738], ["O", 0.4122, 0.3535, 0.7087], ["Ta", 0.485, 0.8698, 0.7414], ["O", 0.4505, 0.7383, 0.8717], ["O", 0.3044, 0.5341, 0.5543], ["O", 0.5988, 0.5569, 0.8809], ["O", 0.0364, 0.5376, 0.4865], ["O", 0.3767, 0.3777, 0.4548], ["O", 0.3951, 0.9657, 0.8459], ["O", 0.5276, 0.2167, 0.9586], ["O", 0.2374, 0.4224, 0.8188], ["O", 0.1589, 0.1795, 0.8761], ["O", 0.6237, 0.5154, 0.7293], ["O", 0.923, 0.7696, 0.7655], ["Ta", 0.2591, 0.5738, 0.7887], ["O", 0.4966, 0.5808, 0.4802], ["O", 0.8765, 0.4646, 0.7749], ["Ta", 0.7026, 0.6924, 0.5442], ["O", 0.1002, 0.9821, 0.7955], ["O", 0.7201, 0.0454, 0.9445], ["O", 0.0494, 0.4775, 0.5894], ["Ta", 0.0754, 0.5998, 0.9139], ["Ta", 0.1136, 0.3066, 0.8369], ["O", 0.2778, 0.0488, 0.6425], ["Ta", 0.3029, 0.8095, 0.8578], ["O", 0.8561, 0.3657, 0.9858], ["Ta", 0.1023, 0.0515, 0.9131], ["O", 0.1054, 0.2197, 0.7847], ["O", 0.1258, 0.3453, 0.5274], ["Hf", 0.445, 0.4435, 0.5862], ["O", 0.7117, 0.2603, 0.735], ["Hf", 0.4531, 0.5375, 0.7046], ["O", 0.4633, 0.0612, 0.5719], ["O", 0.8601, 0.9377, 0.8263], ["O", 0.0956, 0.4301, 0.89], ["Hf", 0.42, 0.6949, 0.5262], ["O", 0.878, 0.3697, 0.4585], ["O", 0.5487, 0.8082, 0.793], ["Hf", 0.9223, 0.3579, 0.9111], ["Hf", 0.7764, 0.9271, 0.8844], ["Ta", 0.3715, 0.2227, 0.6746], ["O", 0.0704, 0.6956, 0.5569], ["Ta", 0.5933, 0.1535, 0.5345], ["O", 0.5168, 0.1366, 0.685], ["Ta", 0.9404, 0.9392, 0.7737], ["O", 0.9577, 0.6502, 0.8584], ["O", 0.4981, 0.7145, 0.957], ["O", 0.2043, 0.0607, 0.5519], ["O", 0.0358, 0.7385, 0.9521], ["O", 0.2253, 0.1749, 0.7076], ["Ta", 0.9168, 0.6251, 0.8016], ["Ta", 0.6776, 0.092, 0.7118], ["Ta", 0.094, 0.0181, 0.6558], ["O", 0.5072, 0.2243, 0.8669], ["O", 0.2412, 0.1861, 0.4785], ["Ta", 0.8635, 0.1451, 0.608], ["O", 0.7025, 0.2226, 0.4902], ["O", 0.1406, 0.8783, 0.6169], ["O", 0.448, 0.7272, 0.7132], ["O", 0.0037, 0.2246, 0.9494], ["O", 0.8233, 0.7997, 0.5685], ["O", 0.1843, 0.5425, 0.9601], ["O", 0.4688, 0.5211, 0.6429], ["O", 0.6863, 0.7697, 0.8714], ["O", 0.9455, 0.6733, 0.636], ["O", 0.0718, 0.9846, 0.7152], ["O", 0.02, 0.0765, 0.4787], ["O", 0.7624, 0.1108, 0.6611], ["O", 0.6984, 0.557, 0.9637], ["O", 0.7603, 0.6826, 0.487], ["O", 0.6426, 0.0431, 0.8664], ["O", 0.2016, 0.6793, 0.8803], ["O", 0.7324, 0.6269, 0.8049], ["O", 0.8801, 0.8778, 0.4575], ["Ta", 0.6351, 0.6723, 0.924], ["O", 0.9438, 0.3098, 0.8479], ["O", 0.3634, 0.3009, 0.6212], ["Ta", 0.1063, 0.1741, 0.52], ["O", 0.3833, 0.867, 0.461], ["O", 0.7445, 0.2916, 0.9056], ["O", 0.5336, 0.3046, 0.5533], ["O", 0.3354, 0.1592, 0.7959], ["O", 0.8255, 0.0321, 0.7434], ["Hf", 0.8873, 0.4882, 0.6179], ["Ta", 0.5759, 0.659, 0.8272], ["O", 0.0237, 0.1676, 0.6437], ["O", 0.6161, 0.9233, 0.7071], ["O", 0.9701, 0.1496, 0.5585], ["Ta", 0.1282, 0.5294, 0.5395], ["O", 0.8955, 0.902, 0.9937], ["O", 0.7746, 0.5556, 0.5759], ["O", 0.2548, 0.6905, 0.4894], ["O", 0.1773, 0.0482, 0.9683], ["O", 0.192, 0.9245, 0.8904], ["O", 0.3577, 0.8839, 0.9877], ["O", 0.8443, 0.4597, 0.6813], ["O", 0.9175, 0.5297, 0.9291], ["Ta", 0.4778, 0.0981, 0.8234], ["O", 0.5258, 0.0529, 0.4881], ["Ta", 0.2083, 0.0848, 0.7599], ["O", 0.0846, 0.5902, 0.7872], ["O", 0.8358, 0.3112, 0.6102], ["O", 0.4465, 0.5722, 0.7996], ["O", 0.3352, 0.9624, 0.7451]]}, "structure_after_r2scan": {"lattice_angstrom": [[10.88, 0.0, 0.0], [0.0, 10.88, 0.0], [0.0, 0.0, 30.861]], "sites_fractional": [["Si", 0.9761, 0.9908, 0.4384], ["Si", 0.2905, 0.2687, 0.4352], ["Si", 0.982, 0.4755, 0.4405], ["Si", 0.2778, 0.7623, 0.443], ["Si", 0.483, 0.977, 0.4447], ["Si", 0.7693, 0.2753, 0.4435], ["Si", 0.4719, 0.4943, 0.4368], ["Si", 0.7929, 0.7661, 0.4415], ["Si", 0.1285, 0.3697, 0.398], ["Si", 0.3883, 0.1185, 0.3948], ["Si", 0.1295, 0.8779, 0.4017], ["Si", 0.3681, 0.6283, 0.3918], ["Si", 0.6274, 0.3835, 0.3997], ["Si", 0.8655, 0.1286, 0.3963], ["Si", 0.6302, 0.8686, 0.4026], ["Si", 0.8851, 0.6229, 0.3957], ["Si", 0.9999, 0.2482, 0.353], ["Si", 0.2506, 0.0003, 0.3534], ["Si", 0.0085, 0.7529, 0.3534], ["Si", 0.2437, 0.4983, 0.3513], ["Si", 0.509, 0.2525, 0.3529], ["Si", 0.7443, 0.9977, 0.3536], ["Si", 0.5046, 0.7522, 0.353], ["Si", 0.7507, 0.5029, 0.3528], ["Si", 0.125, 0.125, 0.3085], ["Si", 0.375, 0.375, 0.3085], ["Si", 0.125, 0.625, 0.3085], ["Si", 0.375, 0.875, 0.3085], ["Si", 0.625, 0.125, 0.3085], ["Si", 0.875, 0.375, 0.3085], ["Si", 0.625, 0.625, 0.3085], ["Si", 0.875, 0.875, 0.3085], ["Si", 0.0, 0.0, 0.2644], ["Si", 0.25, 0.25, 0.2644], ["Si", 0.0, 0.5, 0.2644], ["Si", 0.25, 0.75, 0.2644], ["Si", 0.5, 0.0, 0.2644], ["Si", 0.75, 0.25, 0.2644], ["Si", 0.5, 0.5, 0.2644], ["Si", 0.75, 0.75, 0.2644], ["Si", 0.125, 0.375, 0.2203], ["Si", 0.375, 0.125, 0.2203], ["Si", 0.125, 0.875, 0.2203], ["Si", 0.375, 0.625, 0.2203], ["Si", 0.625, 0.375, 0.2203], ["Si", 0.875, 0.125, 0.2203], ["Si", 0.625, 0.875, 0.2203], ["Si", 0.875, 0.625, 0.2203], ["Si", 0.0, 0.25, 0.1763], ["Si", 0.25, 0.0, 0.1763], ["Si", 0.0, 0.75, 0.1763], ["Si", 0.25, 0.5, 0.1763], ["Si", 0.5, 0.25, 0.1763], ["Si", 0.75, 0.0, 0.1763], ["Si", 0.5, 0.75, 0.1763], ["Si", 0.75, 0.5, 0.1763], ["Si", 0.125, 0.125, 0.1322], ["Si", 0.375, 0.375, 0.1322], ["Si", 0.125, 0.625, 0.1322], ["Si", 0.375, 0.875, 0.1322], ["Si", 0.625, 0.125, 0.1322], ["Si", 0.875, 0.375, 0.1322], ["Si", 0.625, 0.625, 0.1322], ["Si", 0.875, 0.875, 0.1322], ["Si", 0.9933, 0.0056, 0.0872], ["Si", 0.246, 0.25, 0.0884], ["Si", 0.0018, 0.5008, 0.0874], ["Si", 0.2474, 0.7481, 0.0901], ["Si", 0.5035, 0.0018, 0.0873], ["Si", 0.7489, 0.2482, 0.0867], ["Si", 0.4991, 0.5035, 0.0882], ["Si", 0.7489, 0.7494, 0.086], ["Si", 0.1168, 0.3667, 0.0424], ["Si", 0.3758, 0.1295, 0.0452], ["Si", 0.1224, 0.8731, 0.048], ["Si", 0.3631, 0.6205, 0.0452], ["Si", 0.6235, 0.3792, 0.0439], ["Si", 0.8559, 0.1122, 0.0392], ["Si", 0.62, 0.8733, 0.0402], ["Si", 0.8822, 0.6282, 0.0418], ["Si", 0.9657, 0.2602, 0.9998], ["Si", 0.2635, 0.9818, 0.0076], ["Si", 0.9897, 0.777, 0.9985], ["Si", 0.2609, 0.4753, 0.0009], ["Si", 0.4731, 0.2786, 0.0018], ["Si", 0.7594, 0.9535, 0.9873], ["Si", 0.4573, 0.7727, 0.0041], ["Si", 0.7703, 0.485, 0.0017], ["Ta", 0.7855, 0.4257, 0.7295], ["O", 0.3003, 0.7518, 0.803], ["O", 0.953, 0.9701, 0.6233], ["O", 0.3567, 0.8258, 0.5651], ["O", 0.9571, 0.9944, 0.9046], ["O", 0.5862, 0.8029, 0.5284], ["Ta", 0.3275, 0.984, 0.5835], ["Ta", 0.6343, 0.18, 0.9099], ["Ta", 0.9978, 0.801, 0.5948], ["O", 0.557, 0.5945, 0.5599], ["O", 0.3697, 0.3784, 0.9851], ["O", 0.3035, 0.5492, 0.7317], ["O", 0.7312, 0.1114, 0.5698], ["O", 0.725, 0.8292, 0.9453], ["O", 0.5815, 0.0654, 0.7729], ["O", 0.4349, 0.3583, 0.7063], ["Ta", 0.5029, 0.8726, 0.7418], ["O", 0.4727, 0.739, 0.8746], ["O", 0.3171, 0.5374, 0.5524], ["O", 0.6177, 0.5581, 0.8792], ["O", 0.0382, 0.5448, 0.4834], ["O", 0.3799, 0.3809, 0.4527], ["O", 0.4109, 0.9627, 0.8453], ["O", 0.5337, 0.2178, 0.9576], ["O", 0.2533, 0.4198, 0.8178], ["O", 0.175, 0.1757, 0.8756], ["O", 0.6455, 0.5199, 0.7252], ["O", 0.9384, 0.7716, 0.7647], ["Ta", 0.2832, 0.5717, 0.7892], ["O", 0.5025, 0.586, 0.4765], ["O", 0.9016, 0.4656, 0.7724], ["Ta", 0.7152, 0.6974, 0.5433], ["O", 0.1117, 0.9814, 0.7942], ["O", 0.7318, 0.0509, 0.9444], ["O", 0.0631, 0.4878, 0.5839], ["Ta", 0.0891, 0.5974, 0.9136], ["Ta", 0.1292, 0.3037, 0.8371], ["O", 0.2909, 0.056, 0.6406], ["Ta", 0.3228, 0.8053, 0.8595], ["O", 0.8611, 0.3689, 0.9836], ["Ta", 0.1158, 0.0473, 0.9122], ["O", 0.1206, 0.2188, 0.7837], ["O", 0.137, 0.3546, 0.5215], ["Hf", 0.4558, 0.4484, 0.584], ["O", 0.7303, 0.2639, 0.7326], ["Hf", 0.4733, 0.5427, 0.7025], ["O", 0.4724, 0.0646, 0.5705], ["O", 0.8678, 0.9385, 0.8273], ["O", 0.1077, 0.4278, 0.8882], ["Hf", 0.4312, 0.6967, 0.5235], ["O", 0.8808, 0.3721, 0.4571], ["O", 0.5683, 0.8074, 0.7926], ["Hf", 0.9315, 0.3572, 0.9096], ["Hf", 0.7842, 0.9281, 0.8875], ["Ta", 0.3894, 0.2268, 0.6734], ["O", 0.0818, 0.7063, 0.5528], ["Ta", 0.6009, 0.1556, 0.5331], ["O", 0.5345, 0.1402, 0.6832], ["Ta", 0.9495, 0.9405, 0.776], ["O", 0.9779, 0.6481, 0.8566], ["O", 0.4985, 0.7069, 0.9585], ["O", 0.2154, 0.0717, 0.5501], ["O", 0.046, 0.7351, 0.9515], ["O", 0.2453, 0.1817, 0.7073], ["Ta", 0.9408, 0.6248, 0.7997], ["Ta", 0.6948, 0.0954, 0.7108], ["Ta", 0.1086, 0.0277, 0.6537], ["O", 0.5186, 0.2249, 0.8652], ["O", 0.2514, 0.1853, 0.4764], ["Ta", 0.8759, 0.1524, 0.6059], ["O", 0.7079, 0.2217, 0.488], ["O", 0.1558, 0.8883, 0.6133], ["O", 0.4672, 0.7319, 0.7121], ["O", 0.0112, 0.2271, 0.9487], ["O", 0.8362, 0.8065, 0.5667], ["O", 0.1947, 0.5374, 0.9591], ["O", 0.4807, 0.5286, 0.6407], ["O", 0.7051, 0.7682, 0.87], ["O", 0.9665, 0.6806, 0.6332], ["O", 0.0923, 0.9928, 0.713], ["O", 0.0272, 0.0792, 0.4775], ["O", 0.7783, 0.1136, 0.66], ["O", 0.7063, 0.5613, 0.9616], ["O", 0.7707, 0.6827, 0.4862], ["O", 0.6522, 0.0425, 0.867], ["O", 0.2196, 0.6746, 0.8802], ["O", 0.7529, 0.6216, 0.8021], ["O", 0.8837, 0.8807, 0.4567], ["Ta", 0.6369, 0.6792, 0.9239], ["O", 0.9591, 0.3034, 0.8468], ["O", 0.3777, 0.3062, 0.6204], ["Ta", 0.1162, 0.182, 0.5169], ["O", 0.388, 0.8616, 0.4612], ["O", 0.7541, 0.293, 0.9031], ["O", 0.5417, 0.3077, 0.551], ["O", 0.3483, 0.1563, 0.7956], ["O", 0.8412, 0.0337, 0.7425], ["Hf", 0.9062, 0.4959, 0.6161], ["Ta", 0.6021, 0.6568, 0.827], ["O", 0.0363, 0.1766, 0.6427], ["O", 0.6321, 0.927, 0.7066], ["O", 0.9825, 0.1582, 0.5571], ["Ta", 0.141, 0.5408, 0.5336], ["O", 0.8995, 0.8947, 0.9895], ["O", 0.7864, 0.5637, 0.5777], ["O", 0.2583, 0.6832, 0.4882], ["O", 0.1865, 0.0468, 0.9676], ["O", 0.2072, 0.9208, 0.8897], ["O", 0.3614, 0.881, 0.9873], ["O", 0.8672, 0.4626, 0.6797], ["O", 0.93, 0.5292, 0.9269], ["Ta", 0.4913, 0.0969, 0.8231], ["O", 0.5291, 0.0533, 0.4871], ["Ta", 0.2209, 0.0851, 0.7583], ["O", 0.108, 0.5958, 0.7853], ["O", 0.8508, 0.3187, 0.6083], ["O", 0.4686, 0.571, 0.8001], ["O", 0.3514, 0.9638, 0.7445]]}, "definitions": "The barrier for holes is the channel's valence edge less the insulator's, and that for electrons is the insulator's conduction edge less the channel's. By our own rule, the glass's valence edge passes over one filled level for every 20 anions, which in oxides usually puts it 0.2 to 0.7 eV under the highest, and with nitrogen can put it further. Its conduction edge passes over up to as many empty levels that are spread over fewer than ten atoms.", "run_times": ["r²SCAN and HSE06 on the channel's crystal in our DFT code (8 atoms): 26 s on 16 vCPUs (Intel Xeon).", "melt, quench and vibrations of the glass with PET-MAD, 6 runs (102 atoms): 1,448 to 2,273 s each on 4 vCPUs (AMD EPYC).", "r²SCAN relaxation of the glass in our DFT code, 6 runs (102 atoms): 154 to 651 s each on 16 vCPUs (AMD EPYC, Intel Xeon).", "levels of the glass in our DFT code, once with HSE06 and twice with dielectric-dependent PBE0, 6 runs (102 atoms): 283 to 591 s each on 16 vCPUs (AMD EPYC, Intel Xeon).", "melt and quench of the insulator on the channel with PET-MAD, 10 runs (206 atoms): 830 to 1,668 s each on 16 vCPUs (AMD EPYC, Intel Xeon).", "r²SCAN relaxation of the stack in our DFT code, 10 runs (206 atoms): 99 to 617 s each on 16 vCPUs (AMD EPYC, Intel Xeon)."]}